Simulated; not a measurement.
{"formula": "CoSn4", "space_group": "Ccce", "property": "orbital make-up of the electronic states", "method": {"name": "r²SCAN, with Löwdin's projections of the states", "program": "our DFT code", "known_error": "In our tests on 61 crystals, our DFT code and VASP agreed within 0.05 eV on a centre and 1 point on a share nine times in ten, but another choice of orbitals often changes a share by 10 to 60% of itself, and typically moves a centre by 0.1 eV, or by 0.3 for an early metal's d and 0.7 for a metal's p."}, "notes": ["Our DFT code projects the states on free atoms' orbitals, made orthogonal by Löwdin's method, and our own script averages over energy, so counts and shares are approximate.", "A shell's centre is the mean energy of the middle 80% of its filled states, over all its element's atoms, and its marks are the means around their 10% and 90% points. Its count includes its share of the bonds, so a formally empty shell has one too.", "Energies are from the Fermi level, and states are counted down to −12 eV, or −17 for Sn 5s and Sn 5p. A shell may have gaps between its marks, so its centre is a mean and needn't be a level. Weight in a distant band can pull a mark far out, and the centre too.", "Densities of states are of both spins, and are converged to about 5%, except beside narrow peaks and in dips. Those at the Fermi level are averaged over about 0.1 eV, so beside a steep edge they take in its tail.", "The rest of the states lies in shells that aren't named, such as most elements' outer s, or in no orbital, as between the atoms. Most metals' empty p shells aren't projected on, so their neighbours' counts and shares take in part of that weight.", "These states are calculated without spin–orbit coupling, which would split Sn 5p.", "The remaining notes are on the crystal's structure and ground state.", "r²SCAN puts the magnetic metals Cr, Fe and Co too low in energy beside many of their compounds, so one that has been made can seem unstable, most of all where that element is among its competing phases. r²SCAN puts grey tin, the reference for Sn, about 0.1 eV per atom too far below white tin, the metal (against the real difference in Mehl et al., arXiv:2010.07168). So a metal's formation energy can be about 0.1 eV too high for each Sn atom, as our fit to measured intermetallics also finds, with a wide scatter. That changes its energy above the hull only where elemental Sn is a competing phase."], "caution": "The crystal's structure or ground state is in some doubt; see the notes after the results.", "structure": {"origin_choice": 2, "cell": {"a": 6.184, "b": 11.729, "c": 6.169}, "sites": [["Co", "4a", 0, 0.25, 0.25], ["Sn", "16i", 0.198, 0.1241, 0.5533]], "relaxed_in": "r²SCAN", "starting_structure": "a calculated one, made by putting other elements into a structure from the Materials Project or the Crystallography Open Database and relaxing it with the learned potential PET-OMat"}, "values": {"filled_shells": {"Co 3d": {"electrons_per_atom": 8.1, "centre_eV": -1.63, "lower_mark_eV": -3.1, "upper_mark_eV": -0.7}, "Sn 5s": {"electrons_per_atom": 1.5, "centre_eV": -7.17, "lower_mark_eV": -10.4, "upper_mark_eV": -2.5}, "Sn 5p": {"electrons_per_atom": 2.5, "centre_eV": -3.51, "lower_mark_eV": -8.5, "upper_mark_eV": -0.8}}, "states_at_the_fermi_level_per_eV_per_atom": 0.38, "mean_states_per_eV_per_atom_in_ranges_from_the_fermi_level": {"−1.5 to 0 eV": 0.9, "−0.3 to 0 eV": 0.45, "0 to 0.3 eV": 0.38, "0 to 1.5 eV": 0.43}, "shares_at_the_fermi_level_percent": {"Sn 5p": 49, "Co 3d": 32, "Sn 5s": 16, "the rest": 3}, "states_at_the_fermi_level_per_eV_per_atom_of_its_element": {"Co 3d": 0.61, "Sn 5s": 0.074, "Sn 5p": 0.24}}, "ground_state": {"method": "r²SCAN", "program": "our DFT code", "energy_above_hull_meV_per_atom": 87, "magnetic_order": "antiferromagnetic", "kind_of_order_is_decided_in_this_method": false}, "notes_on_the_results": {"notes": ["Within 1.5 eV of the Fermi level the density of states, per eV and atom and averaged over about 0.1 eV, is highest (1.53) at −1.40 eV. It stays above half of that from −1.73 to −0.73 eV, which reaches beyond those 1.5 eV. Within 1.5 eV of the Fermi level it is lowest (0.37) at +0.15 eV.", "The remaining notes are on the crystal's structure and ground state.", "The magnetic order is undecided, since the lowest states are too close to rank with confidence. Only some starts reach its moments, and DFT often gives such a metal moments that the real one lacks, so this one's may not be real."]}, "run_times": {"this_property": ["Our DFT code, r²SCAN single point with density of states (10 atoms, 294 k-points, 1,584-point k-mesh for the density of states, spin-polarised): 2.2 min on 16 vCPUs (AMD EPYC)."]}}